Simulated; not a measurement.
{"formula": "Ba2TeSe3", "space_group": "Immm", "property": "band gap", "method": {"name": "HSE06, without phonons or spin–orbit coupling, but for the values that name the coupling", "program": "dft", "known_error": "In our tests HSE06 closed several narrow gaps, of up to 0.3 eV, and an optical one of 0.75 eV. A zero can also be false where the real crystal has a lower symmetry."}, "notes": ["The calculation keeps the crystal's symmetry, so it could miss a gap that needs orbitals or charges to order, or atoms to pair."], "values": {"band_gap_eV": 0.0, "band_gap_with_spin_orbit_eV": 0.0}, "structure": {"cell": {"a": 4.34, "b": 5.388, "c": 17.029}, "sites": [["Ba", "4i", 0, 0, 0.3542], ["Te", "2a", 0, 0, 0], ["Se", "2d", 0.5, 0, 0.5], ["Se", "4i", 0, 0, 0.1656]], "relaxed_in": "r²SCAN+rVV10", "starting_structure": "a calculated one from the Alexandria database"}, "ground_state": {"method": "r²SCAN+rVV10", "program": "dft", "energy_above_hull_meV_per_atom": 43, "band_gap_eV": 0.0, "band_gap_with_spin_orbit_eV": 0.0, "magnetic_order": "none"}, "notes_on_the_results": {"notes": ["When HSE06 is made self-consistent with spin–orbit coupling, there is still no gap."]}, "run_times": {"this_property": ["HSE06 single point with band energies (6 atoms, 72 k-points, bands at 3 k-points): 73 s on 16 vCPUs (AMD EPYC).", "r²SCAN+SOC single point with band energies (6 atoms, 128 k-points, with a search for the band edges over many further k-points): 16 s on 16 vCPUs (AMD EPYC).", "HSE06+SOC single point with band energies (6 atoms, 72 k-points, bands at 2 k-points): 21 min on 16 vCPUs (AMD EPYC).", "r²SCAN single point, 2 runs (6 atoms): 12 s (64 k-points) and 17 s (480 k-points) on 4 vCPUs (AMD EPYC).", "r²SCAN single point with band energies (6 atoms, 240 k-points, bands at 220 k-points): 13 s on 16 vCPUs (AMD EPYC).", "Together these used 6.0 vCPU-hours."]}}